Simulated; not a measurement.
{"material": "amorphous Sb₃₅As₂₉S₃₆", "family": "infrared chalcogenide glasses", "design": {"base": "S", "second": "As", "second_percent": 29, "third": "Sb", "third_percent": 35, "fourth": null, "fourth_percent": 0}, "nominal_atomic_percent": {"As": 29.0, "S": 36.0, "Sb": 35.0}, "method": "One cell of this glass, which learned potentials quenched from the melt and DFT then relaxed. One cell's values scatter about the glass's. The melts were cooled under a load, which was chosen to bring six trial glasses near their measured densities. So fast a quench leaves more disorder than a real glass has, and the composition may really crystallise or unmix. VASP then calculated the cells in r²SCAN+rVV10 at one k-point, without spin. A learned potential proposes how the ions follow a strain or a field, and directions in which it slides are pinned. That can leave one cell's modulus a fifth too high. The moduli are Voigt's averages, an upper bound. Neighbours are counted within 0.4 Å of the sum of their covalent radii but not across four-membered rings, and their means are over the atoms. The mean bond length averages each kind of bond's median. The formation energy is from the elements' crystals and molecules, with no correction. The electrons' responses are plain r²SCAN's. The spectrum is of independent electrons on a finer mesh, with the empty bands raised by HSE06's shift. Tauc's line is fitted where α is 100,000 to 400,000 per cm. The index is at 1550 nm, from that spectrum alone. The index leaves out the defects' absorption, below the Tauc gap or under 0.25 eV in r²SCAN. A nearly gapless cell's index can be a fifth from the others'.", "check_against_measurements": {"summary": "Against measurements on chalcogenide films and glasses, this method's mean error, and its root-mean-square error in a change, were: density 3% low and 4% (32 cases, and 1 with no value); Young's modulus 14% low and 20% (32 cases); index 7% high and 11% (18 cases); dielectric constant κ 4% high and 24% (8 cases, and 2 with no value); Tauc gap 22% low and 29% (27 cases). Over amorphous materials of all sorts, they were 1% high and 2% for 50 bond lengths, and 1% high and 13% for 53 coordination numbers. Between like materials the Tauc gap did no better than predicting no change. There were too few cases to judge dielectric constant κ. No formation energy or thermal conductivity was compared.", "properties": {"density": {"bar": "met", "least_change_taken_as_resolved": "10%"}, "Young's modulus": {"bar": "missed, with an error in a change of 20%, against a bar of 13% and 44% for predicting no change", "least_change_taken_as_resolved": "22%"}, "refractive index": {"bar": "missed, with an error in a change of 11%, against a bar of 3.5% and 22% for predicting no change", "least_change_taken_as_resolved": "13%"}, "mean bond length": {"bar": "missed, with an error in a change of 2.7% among films, against a bar of 2% and 22% for predicting no change", "least_change_taken_as_resolved": "4%"}, "mean coordination number": {"bar": "missed, with an error in a change of 13% (15% among films), against a bar of 10% and 69% for predicting no change", "least_change_taken_as_resolved": "17%"}}, "failed": {"Tauc gap, between like materials": "an error in a change of 29%, against a bar of 9% and 24% for predicting no change"}}, "atoms_in_the_cell": {"As": 29, "S": 36, "Sb": 35}, "density_g_per_cm3": 4.586, "youngs_modulus_gpa": 25.287, "mean_coordination": 2.7, "mean_bond_length_angstrom": 2.549, "formation_energy_ev_per_atom": -0.057, "static_dielectric_constant": 20.895, "refractive_index": 3.484, "tauc_gap_ev": 0.991, "bulk_modulus_gpa": 18.936, "shear_modulus_gpa": 9.897, "electronic_dielectric_constant": 11.109, "hse06_gap_between_levels_at_gamma_ev": 1.26, "failures": [], "structure_from_the_learned_potential": {"cubic_cell_side_angstrom": 13.957, "positions_angstrom": {"As": [[2.029, 4.281, 7.402], [1.201, 9.775, 3.343], [9.942, 11.765, 9.726], [9.126, 2.551, 0.08], [3.253, 12.292, 13.664], [5.98, 12.381, 10.951], [11.326, 0.592, 12.133], [10.741, 2.984, 12.261], [13.225, 3.091, 9.494], [5.024, 0.18, 4.772], [8.183, 11.443, 11.438], [0.303, 12.113, 12.537], [2.431, 12.575, 11.331], [8.378, 8.853, 11.679], [1.698, 2.772, 9.29], [13.737, 5.154, 10.685], [0.092, 8.182, 11.683], [8.746, 9.75, 6.519], [8.208, 12.692, 4.359], [8.353, 11.821, 7.888], [2.366, 8.935, 12.285], [2.204, 4.701, 0.682], [9.564, 13.322, 6.36], [7.203, 0.993, 3.991], [4.004, 2.235, 5.829], [2.382, 10.363, 10.29], [12.295, 0.565, 1.048], [1.574, 10.54, 0.007], [3.973, 4.501, 2.386]], "S": [[8.234, 8.826, 13.91], [4.817, 1.788, 9.371], [9.607, 3.324, 5.819], [6.644, 12.355, 1.136], [3.543, 5.848, 13.214], [1.559, 6.349, 5.078], [5.635, 3.752, 5.92], [12.103, 7.922, 7.954], [11.109, 4.355, 1.978], [0.991, 6.49, 1.473], [4.726, 8.838, 0.954], [12.551, 11.078, 1.564], [0.829, 1.107, 6.021], [7.469, 4.276, 2.822], [10.112, 5.181, 9.138], [12.778, 4.752, 6.471], [13.531, 13.616, 9.281], [3.511, 2.105, 13.203], [10.923, 6.322, 12.949], [12.251, 7.301, 3.919], [3.404, 6.675, 9.88], [8.216, 1.329, 10.318], [13.835, 2.14, 0.694], [6.198, 8.134, 11.389], [4.388, 12.151, 7.83], [11.137, 9.999, 12.412], [12.53, 1.919, 4.184], [6.327, 4.27, 11.569], [9.982, 12.935, 2.988], [0.924, 11.538, 6.511], [5.517, 7.105, 4.58], [11.788, 10.545, 5.16], [8.399, 8.08, 7.948], [3.074, 8.887, 6.662], [8.809, 7.678, 3.73], [6.583, 10.165, 5.766]], "Sb": [[5.106, 2.376, 1.085], [11.87, 2.451, 6.495], [8.897, 5.109, 0.943], [12.651, 4.203, 13.77], [7.681, 5.674, 4.791], [5.489, 10.847, 13.52], [2.579, 7.491, 3.093], [8.76, 12.791, 13.768], [13.56, 5.204, 4.079], [1.191, 6.499, 8.784], [6.774, 9.023, 3.496], [2.363, 2.892, 3.789], [10.555, 1.874, 2.682], [13.002, 10.486, 10.799], [12.256, 8.238, 13.78], [5.37, 8.115, 7.077], [10.4, 6.473, 7.066], [11.619, 6.795, 10.287], [1.73, 0.327, 8.16], [4.929, 10.368, 9.442], [3.862, 3.981, 11.594], [4.432, 5.321, 7.953], [6.186, 7.25, 13.726], [0.041, 12.886, 2.448], [10.453, 0.48, 9.59], [13.81, 1.14, 11.293], [7.291, 1.127, 12.645], [6.495, 3.58, 9.168], [7.948, 1.604, 6.507], [3.481, 0.48, 2.561], [13.253, 13.104, 5.358], [13.648, 8.775, 5.335], [2.863, 10.858, 5.135], [10.69, 10.51, 2.983], [6.162, 13.726, 8.61]]}}, "structure_relaxed_by_dft": {"cubic_cell_side_angstrom": 14.006, "positions_angstrom": {"As": [[1.974, 4.169, 7.403], [1.276, 9.704, 3.293], [9.956, 11.769, 9.791], [9.071, 2.671, 0.004], [3.164, 12.699, 13.565], [5.999, 12.446, 10.904], [11.295, 0.701, 12.117], [10.674, 3.116, 12.216], [13.289, 3.124, 9.555], [5.136, 13.986, 4.704], [8.171, 11.561, 11.52], [0.29, 12.207, 12.489], [2.364, 12.63, 11.191], [7.98, 8.917, 11.975], [1.707, 2.708, 9.366], [13.88, 5.177, 10.747], [0.21, 8.246, 11.85], [8.863, 9.661, 6.602], [8.258, 12.676, 4.33], [8.365, 11.771, 7.905], [2.442, 9.066, 12.501], [2.18, 4.649, 0.542], [9.581, 13.316, 6.366], [7.282, 0.946, 3.919], [3.868, 1.925, 5.749], [2.504, 10.318, 10.375], [12.308, 0.581, 1.101], [1.637, 10.826, 0.037], [3.702, 4.239, 2.444]], "S": [[8.283, 9.303, 0.218], [4.79, 1.726, 9.288], [9.626, 3.387, 5.852], [6.75, 12.898, 1.035], [3.837, 5.795, 13.506], [1.685, 6.221, 4.917], [5.423, 3.536, 5.816], [12.159, 7.923, 8.063], [11.089, 4.31, 2.012], [0.96, 6.435, 1.353], [4.669, 9.912, 1.601], [12.862, 11.265, 1.533], [0.608, 1.034, 6.148], [7.338, 4.183, 2.743], [10.225, 5.141, 9.219], [12.881, 4.759, 6.392], [13.517, 13.64, 9.44], [3.55, 2.114, 13.097], [10.959, 6.439, 13.2], [12.414, 7.251, 3.772], [3.465, 6.646, 9.849], [8.26, 1.413, 10.208], [13.771, 2.217, 0.709], [5.865, 8.531, 12.06], [4.373, 12.133, 7.886], [11.194, 9.992, 12.479], [12.439, 1.824, 4.225], [6.289, 4.355, 11.384], [10.081, 12.755, 2.968], [0.947, 11.459, 6.512], [5.362, 6.94, 4.416], [11.911, 10.399, 5.049], [8.47, 8.051, 8.073], [3.167, 8.901, 6.712], [9.059, 7.256, 4.019], [6.766, 9.946, 5.533]], "Sb": [[5.042, 2.353, 1.018], [11.893, 2.501, 6.529], [8.876, 5.18, 1.054], [12.577, 4.291, 13.783], [7.38, 5.534, 4.784], [5.425, 11.295, 13.663], [2.616, 7.424, 2.928], [8.835, 13.124, 13.666], [13.658, 5.142, 3.981], [1.25, 6.437, 8.763], [7.907, 9.285, 3.344], [2.166, 2.463, 3.687], [10.502, 1.889, 2.705], [13.048, 10.461, 10.882], [12.408, 8.346, 13.895], [5.407, 7.902, 6.708], [10.402, 6.492, 7.159], [11.694, 6.802, 10.333], [1.648, 0.242, 8.229], [5.051, 10.334, 9.503], [3.825, 4.191, 11.617], [4.374, 5.226, 7.824], [6.29, 8.109, 1.177], [0.044, 13.134, 2.602], [10.465, 0.439, 9.579], [13.826, 1.185, 11.395], [7.267, 1.302, 12.522], [6.418, 3.563, 9.037], [7.989, 1.597, 6.434], [3.645, 0.221, 2.461], [13.229, 12.973, 5.452], [13.793, 8.685, 5.262], [2.908, 10.807, 5.106], [10.96, 10.401, 2.793], [6.149, 13.738, 8.551]]}}, "run_times": ["melt and quench on a learned NEP in LAMMPS, and an anneal on PET-MAD-S 1.6, 6 runs (100 atoms): 898 to 1,135 s each on 4 vCPUs (AMD EPYC).", "r²SCAN+rVV10 relaxation in VASP, 6 runs (100 atoms): 338 to 1,212 s each on 16 vCPUs (AMD EPYC, Intel Xeon).", "r²SCAN response to a field in VASP, 3 runs (100 atoms): 1,025 to 2,608 s each on 16 vCPUs (Intel Xeon).", "r²SCAN+rVV10 force constants in VASP, 2 runs (100 atoms): 380 to 629 s each on 16 vCPUs (AMD EPYC, Intel Xeon).", "r²SCAN+rVV10 elastic constants in VASP, 6 runs (100 atoms): 664 to 1,298 s each on 16 vCPUs (AMD EPYC).", "HSE06 levels in VASP, 4 runs (100 atoms): 133 to 241 s each on 16 vCPUs (AMD EPYC, Intel Xeon).", "r²SCAN optical spectrum in VASP, 4 runs (100 atoms): 347 to 428 s each on 16 vCPUs (AMD EPYC, Intel Xeon).", "r²SCAN response to a field in VASP, with no result: 99 s on 16 vCPUs (AMD EPYC)."]}